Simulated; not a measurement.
{"material": "NiAl(110) on Co-ended CoSi(111) (FeSi structure)", "family": "metal films on silicides and a germanide", "design": {"metal": "NiAl(110)", "substrate": "CoSi(111):Co"}, "interface": "NiAl(110) on Co-ended CoSi(111) (FeSi structure)", "metal_structure": "caesium chloride", "model": "A clean film on a clean face, at 0 K. It is strained to a common cell with at least six of its atoms to a layer, and never to a smaller one or a multiple of that, even where the two lattices match, so it usually meets the face at many different sites. The work of adhesion is the work to part them, or twice the metal's surface energy if that is less. The contact angle follows from it by the Young–Dupré equation.", "method": "r²SCAN+rVV10 with PAW at 450 eV, in the DFT code. The learned potential PET-MAD searched for the face's reconstruction and the film's placing, and DFT relaxed the lowest that it found, with the ceramic's lower half held and the film's outer layers rigid. There is no dipole correction. Each material's crystal and surface energy, and an insulator's band edges, were calculated once beforehand, and aren't among this design's timed runs.", "check_against_measurements": {"summary": "No measurement of wetting was found for these crystals, so the values are unchecked. On insulating oxides and halides, the same method's changes were 0.73 J/m² off, against 0.84 for predicting none.", "properties": {}}, "warnings": ["This face's ending names its highest atoms, or an ionic crystal's highest cation, which needn't make up its whole outer plane.", "The film is perfectly ordered, and none of its elements is let gather at a face. Its contact angle is only formal."], "work_of_adhesion_J_per_m2": 3.06, "work_to_part_J_per_m2": 3.06, "work_to_part_before_sides_relax_J_per_m2": 3.86, "work_to_part_by_PET_MAD_J_per_m2": 2.46, "given_back_as_sides_relax_J_per_m2": {"film": 0.68, "ceramic": 0.12}, "contact_angle_degrees": 58, "metal_surface_energy_J_per_m2": 2.0, "ceramic_surface_energy_mean_of_both_faces_J_per_m2": 2.83, "first_layer_above_highest_ceramic_atom_angstrom": 1.53, "first_layer_to_nearest_ceramic_atom": {"Al–Co": {"least_angstrom": 2.21, "mean_angstrom": 2.59, "film_atoms": 11, "film_atoms_near_the_least": 7, "near_means_within_angstrom": 0.35}, "Al–Si": {"least_angstrom": 2.48, "mean_angstrom": 2.55, "film_atoms": 11, "film_atoms_near_the_least": 11, "near_means_within_angstrom": 0.35}, "Ni–Co": {"least_angstrom": 2.32, "mean_angstrom": 2.63, "film_atoms": 11, "film_atoms_near_the_least": 7, "near_means_within_angstrom": 0.35}, "Ni–Si": {"least_angstrom": 2.25, "mean_angstrom": 2.36, "film_atoms": 11, "film_atoms_near_the_least": 11, "near_means_within_angstrom": 0.35}}, "in_the_top_angstrom_of_a_cell_of_the_bare_face": "1 Co and 3 Si", "area_angstrom2": 132.7, "film_principal_strains": [0.0554, -0.0103], "angle_as_laid_between_film_shortest_in_plane_bond_and_face_shortest_repeat_degrees": 10.9, "k_mesh": [3, 3, 1], "crystals": ["CoSi is indexed in P213, with a = 4.376 Å, as DFT relaxed it. It started from the Crystallography Open Database's entry 1010036, which PET-MAD relaxed first.", "NiAl is indexed in Pm-3m, with a = 2.857 Å, as DFT relaxed it. It started from the Crystallography Open Database's entry 9008802, which PET-MAD relaxed first."], "structure_relaxed_by_PET_MAD": {"cell_angstrom": [[12.376, 0.0, 0.0], [-6.188, 10.718, 0.0], [0.0, 0.0, 28.222]], "elements": ["Co", "Co", "Co", "Co", "Si", "Si", "Si", "Si", "Si", "Si", "Si", "Si", "Si", "Si", "Si", "Si", "Co", "Co", "Co", "Co", "Co", "Co", "Co", "Co", "Co", "Co", "Co", "Co", "Si", "Si", "Si", "Si", "Co", "Co", "Co", "Co", "Si", "Si", "Si", "Si", "Si", "Si", "Si", "Si", "Si", "Si", "Si", "Si", "Co", "Co", "Co", "Co", "Co", "Co", "Co", "Co", "Co", "Co", "Co", "Co", "Si", "Si", "Si", "Si", "Co", "Co", "Co", "Co", "Si", "Si", "Si", "Si", "Si", "Si", "Si", "Si", "Si", "Si", "Si", "Si", "Co", "Co", "Co", "Co", "Co", "Co", "Co", "Co", "Co", "Co", "Co", "Co", "Si", "Si", "Si", "Si", "Co", "Co", "Co", "Co", "Si", "Si", "Si", "Si", "Si", "Si", "Si", "Si", "Si", "Si", "Si", "Si", "Co", "Co", "Co", "Co", "Co", "Co", "Co", "Co", "Co", "Co", "Co", "Co", "Si", "Si", "Si", "Si", "Al", "Al", "Al", "Al", "Al", "Al", "Al", "Al", "Al", "Al", "Al", "Ni", "Ni", "Ni", "Ni", "Ni", "Ni", "Ni", "Ni", "Ni", "Ni", "Ni", "Al", "Al", "Al", "Al", "Al", "Al", "Al", "Al", "Al", "Al", "Al", "Ni", "Ni", "Ni", "Ni", "Ni", "Ni", "Ni", "Ni", "Ni", "Ni", "Ni", "Al", "Al", "Al", "Al", "Al", "Al", "Al", "Al", "Al", "Al", "Al", "Ni", "Ni", "Ni", "Ni", "Ni", "Ni", "Ni", "Ni", "Ni", "Ni", "Ni", "Al", "Al", "Al", "Al", "Al", "Al", "Al", "Al", "Al", "Al", "Al", "Ni", "Ni", "Ni", "Ni", "Ni", "Ni", "Ni", "Ni", "Ni", "Ni", "Ni"], "positions_angstrom": [[0.078, 7.036, 15.046], [3.252, 1.652, 15.108], [6.093, 7.3, 15.1], [9.24, 1.847, 15.084], [-2.434, 10.343, 14.497], [0.545, 4.946, 14.604], [3.762, 10.49, 14.68], [6.696, 5.171, 14.752], [-2.049, 7.707, 14.67], [1.056, 2.146, 14.778], [3.981, 7.79, 14.645], [7.151, 2.254, 14.632], [-4.619, 8.742, 14.651], [-1.622, 3.413, 14.723], [1.514, 8.617, 14.531], [4.596, 3.358, 14.612], [-0.616, 9.289, 13.834], [2.41, 3.889, 13.939], [5.533, 9.409, 13.85], [8.518, 4.06, 14.0], [2.25, 6.547, 13.883], [5.359, 1.25, 13.824], [8.418, 6.666, 13.959], [11.512, 1.331, 13.826], [-1.612, 5.492, 13.894], [1.57, 0.099, 13.849], [4.594, 5.486, 13.929], [7.758, 0.054, 13.96], [-0.001, 7.124, 12.931], [3.102, 1.774, 12.964], [6.174, 7.167, 12.973], [9.286, 1.805, 12.962], [-3.082, 8.91, 12.769], [-0.028, 3.58, 12.803], [3.105, 8.936, 12.778], [6.181, 3.582, 12.81], [-2.528, 6.79, 12.128], [0.59, 1.47, 12.1], [3.677, 6.796, 12.117], [6.783, 1.456, 12.103], [-5.222, 9.492, 12.09], [-2.157, 4.146, 12.136], [0.981, 9.502, 12.103], [4.055, 4.136, 12.133], [-1.522, 10.487, 12.074], [1.556, 5.115, 12.128], [4.639, 10.519, 12.097], [7.73, 5.149, 12.164], [-0.665, 5.723, 11.301], [2.438, 0.367, 11.302], [5.53, 5.734, 11.322], [8.625, 0.381, 11.31], [-0.889, 8.416, 11.293], [2.202, 3.065, 11.316], [5.286, 8.428, 11.307], [8.38, 3.076, 11.318], [1.563, 7.268, 11.302], [4.653, 1.928, 11.3], [7.736, 7.276, 11.318], [10.839, 1.943, 11.305], [-3.093, 8.925, 10.477], [-0.0, 3.581, 10.489], [3.095, 8.931, 10.481], [6.19, 3.581, 10.494], [0.0, 0.0, 10.261], [-3.094, 5.359, 10.261], [6.188, 0.0, 10.261], [3.094, 5.359, 10.261], [0.584, 8.613, 9.543], [3.678, 3.254, 9.543], [6.772, 8.613, 9.543], [9.866, 3.254, 9.543], [0.979, 5.906, 9.544], [4.073, 0.547, 9.544], [7.167, 5.906, 9.544], [10.262, 0.547, 9.544], [-1.563, 6.917, 9.543], [1.531, 1.558, 9.543], [4.626, 6.917, 9.543], [7.72, 1.558, 9.543], [-3.764, 7.546, 8.772], [-0.67, 2.187, 8.772], [2.424, 7.546, 8.772], [5.518, 2.187, 8.772], [-3.959, 10.205, 8.772], [-0.865, 4.846, 8.772], [2.23, 10.205, 8.772], [5.324, 4.846, 8.772], [-1.558, 9.044, 8.772], [1.536, 3.684, 8.772], [4.63, 9.044, 8.772], [7.724, 3.684, 8.772], [-6.188, 10.718, 8.02], [-3.094, 5.359, 8.02], [0.0, 10.718, 8.02], [3.095, 5.359, 8.02], [0.0, 7.145, 7.8], [3.094, 1.786, 7.8], [6.189, 7.145, 7.8], [9.283, 1.786, 7.8], [-2.543, 10.386, 6.868], [0.551, 5.026, 6.868], [3.645, 10.386, 6.868], [6.739, 5.026, 6.868], [-2.11, 7.728, 6.869], [0.984, 2.369, 6.869], [4.078, 7.728, 6.869], [7.172, 2.369, 6.869], [-4.628, 8.682, 6.868], [-1.534, 3.323, 6.868], [1.56, 8.682, 6.868], [4.654, 3.323, 6.868], [-0.607, 9.322, 6.369], [2.487, 3.963, 6.369], [5.581, 9.322, 6.369], [8.675, 3.963, 6.369], [2.189, 6.583, 6.369], [5.283, 1.224, 6.369], [8.377, 6.583, 6.369], [11.471, 1.224, 6.369], [-1.581, 5.532, 6.368], [1.513, 0.172, 6.368], [4.607, 5.532, 6.368], [7.701, 0.172, 6.368], [0.001, 7.145, 5.5], [3.095, 1.786, 5.5], [6.189, 7.145, 5.5], [9.283, 1.786, 5.5], [6.67, 8.761, 16.899], [8.57, 10.78, 16.674], [6.04, 13.564, 16.906], [3.278, 16.455, 16.203], [14.022, 9.894, 16.683], [11.281, 12.732, 16.676], [8.795, 15.793, 16.166], [11.667, 7.964, 16.886], [3.914, 11.664, 16.974], [13.688, 14.547, 16.751], [16.984, 6.825, 16.898], [7.15, 6.228, 16.92], [9.123, 8.261, 16.648], [6.103, 10.992, 15.952], [3.719, 14.142, 16.899], [14.586, 7.539, 16.475], [11.044, 10.334, 16.486], [8.374, 13.342, 16.898], [5.633, 15.958, 16.624], [16.65, 9.211, 16.598], [13.728, 12.212, 16.85], [11.327, 15.249, 16.55], [8.167, 7.336, 18.76], [10.309, 9.324, 18.683], [7.486, 12.205, 18.779], [4.775, 15.166, 18.766], [15.439, 8.311, 18.678], [12.495, 11.187, 18.665], [9.829, 14.198, 18.651], [13.179, 6.358, 18.53], [5.311, 10.259, 18.696], [14.846, 13.175, 18.789], [12.084, 16.071, 18.771], [17.977, 7.838, 18.834], [7.844, 9.774, 18.76], [4.983, 12.68, 18.856], [2.307, 15.631, 18.684], [12.933, 8.791, 18.735], [9.982, 11.754, 18.635], [7.296, 14.691, 18.713], [10.627, 6.857, 18.714], [15.045, 10.728, 18.774], [12.304, 13.638, 18.693], [9.423, 16.551, 18.567], [6.697, 8.798, 20.702], [8.947, 10.746, 20.702], [6.134, 13.67, 20.702], [3.321, 16.593, 20.702], [14.01, 9.772, 20.702], [11.197, 12.695, 20.702], [8.384, 15.618, 20.702], [11.76, 7.823, 20.702], [3.884, 11.721, 20.702], [13.448, 14.644, 20.702], [16.823, 6.849, 20.702], [6.978, 6.362, 20.702], [9.228, 8.31, 20.702], [6.416, 11.234, 20.702], [3.603, 14.157, 20.702], [14.291, 7.336, 20.702], [11.479, 10.259, 20.702], [8.666, 13.182, 20.702], [5.853, 16.105, 20.702], [16.542, 9.285, 20.702], [13.729, 12.208, 20.702], [10.916, 15.131, 20.702], [8.103, 7.336, 22.722], [10.353, 9.285, 22.722], [7.541, 12.208, 22.722], [4.728, 15.131, 22.722], [15.416, 8.31, 22.722], [12.604, 11.234, 22.722], [9.791, 14.157, 22.722], [13.166, 6.362, 22.722], [5.29, 10.259, 22.722], [14.854, 13.182, 22.722], [12.041, 16.105, 22.722], [17.948, 7.823, 22.722], [7.822, 9.772, 22.722], [5.009, 12.695, 22.722], [2.196, 15.618, 22.722], [12.885, 8.798, 22.722], [10.072, 11.721, 22.722], [7.259, 14.644, 22.722], [10.635, 6.849, 22.722], [15.135, 10.746, 22.722], [12.322, 13.67, 22.722], [9.51, 16.593, 22.722]]}, "structure_relaxed_by_DFT": {"cell_angstrom": [[12.376, 0.0, 0.0], [-6.188, 10.718, 0.0], [0.0, 0.0, 28.222]], "elements": ["Co", "Co", "Co", "Co", "Si", "Si", "Si", "Si", "Si", "Si", "Si", "Si", "Si", "Si", "Si", "Si", "Co", "Co", "Co", "Co", "Co", "Co", "Co", "Co", "Co", "Co", "Co", "Co", "Si", "Si", "Si", "Si", "Co", "Co", "Co", "Co", "Si", "Si", "Si", "Si", "Si", "Si", "Si", "Si", "Si", "Si", "Si", "Si", "Co", "Co", "Co", "Co", "Co", "Co", "Co", "Co", "Co", "Co", "Co", "Co", "Si", "Si", "Si", "Si", "Co", "Co", "Co", "Co", "Si", "Si", "Si", "Si", "Si", "Si", "Si", "Si", "Si", "Si", "Si", "Si", "Co", "Co", "Co", "Co", "Co", "Co", "Co", "Co", "Co", "Co", "Co", "Co", "Si", "Si", "Si", "Si", "Co", "Co", "Co", "Co", "Si", "Si", "Si", "Si", "Si", "Si", "Si", "Si", "Si", "Si", "Si", "Si", "Co", "Co", "Co", "Co", "Co", "Co", "Co", "Co", "Co", "Co", "Co", "Co", "Si", "Si", "Si", "Si", "Al", "Al", "Al", "Al", "Al", "Al", "Al", "Al", "Al", "Al", "Al", "Ni", "Ni", "Ni", "Ni", "Ni", "Ni", "Ni", "Ni", "Ni", "Ni", "Ni", "Al", "Al", "Al", "Al", "Al", "Al", "Al", "Al", "Al", "Al", "Al", "Ni", "Ni", "Ni", "Ni", "Ni", "Ni", "Ni", "Ni", "Ni", "Ni", "Ni", "Al", "Al", "Al", "Al", "Al", "Al", "Al", "Al", "Al", "Al", "Al", "Ni", "Ni", "Ni", "Ni", "Ni", "Ni", "Ni", "Ni", "Ni", "Ni", "Ni", "Al", "Al", "Al", "Al", "Al", "Al", "Al", "Al", "Al", "Al", "Al", "Ni", "Ni", "Ni", "Ni", "Ni", "Ni", "Ni", "Ni", "Ni", "Ni", "Ni"], "positions_angstrom": [[0.087, 7.022, 15.038], [3.261, 1.647, 15.09], [6.098, 7.297, 15.085], [9.222, 1.841, 15.062], [-2.468, 10.32, 14.487], [0.547, 4.938, 14.59], [3.734, 10.481, 14.664], [6.699, 5.162, 14.702], [-2.036, 7.697, 14.642], [1.062, 2.153, 14.749], [3.982, 7.774, 14.611], [7.137, 2.261, 14.611], [-4.601, 8.724, 14.613], [-1.617, 3.398, 14.689], [1.518, 8.619, 14.522], [4.595, 3.359, 14.595], [-0.599, 9.296, 13.853], [2.415, 3.88, 13.934], [5.543, 9.413, 13.886], [8.532, 4.05, 14.0], [2.24, 6.526, 13.875], [5.354, 1.205, 13.848], [8.417, 6.644, 13.948], [11.494, 1.325, 13.815], [-1.62, 5.499, 13.885], [1.548, 0.105, 13.858], [4.585, 5.499, 13.924], [7.743, 0.064, 13.913], [0.004, 7.12, 12.918], [3.098, 1.771, 12.948], [6.176, 7.159, 12.952], [9.276, 1.789, 12.936], [-3.089, 8.9, 12.774], [-0.031, 3.569, 12.814], [3.113, 8.943, 12.787], [6.184, 3.575, 12.819], [-2.525, 6.787, 12.102], [0.589, 1.464, 12.086], [3.672, 6.796, 12.097], [6.772, 1.438, 12.09], [-5.232, 9.498, 12.082], [-2.154, 4.142, 12.119], [0.98, 9.492, 12.075], [4.056, 4.134, 12.117], [-1.52, 10.477, 12.062], [1.555, 5.109, 12.111], [4.65, 10.513, 12.09], [7.734, 5.143, 12.14], [-0.655, 5.711, 11.294], [2.445, 0.356, 11.297], [5.539, 5.723, 11.314], [8.633, 0.366, 11.293], [-0.899, 8.41, 11.289], [2.193, 3.06, 11.307], [5.278, 8.421, 11.301], [8.369, 3.07, 11.312], [1.567, 7.278, 11.291], [4.656, 1.931, 11.296], [7.736, 7.287, 11.31], [10.838, 1.95, 11.295], [-3.095, 8.924, 10.482], [0.002, 3.577, 10.498], [3.095, 8.927, 10.487], [6.187, 3.574, 10.502], [0.0, 0.0, 10.261], [-3.094, 5.359, 10.261], [6.188, 0.0, 10.261], [3.094, 5.359, 10.261], [0.584, 8.613, 9.543], [3.678, 3.254, 9.543], [6.772, 8.613, 9.543], [9.866, 3.254, 9.543], [0.979, 5.906, 9.544], [4.073, 0.547, 9.544], [7.167, 5.906, 9.544], [10.262, 0.547, 9.544], [-1.563, 6.917, 9.543], [1.531, 1.558, 9.543], [4.626, 6.917, 9.543], [7.72, 1.558, 9.543], [-3.764, 7.546, 8.772], [-0.67, 2.187, 8.772], [2.424, 7.546, 8.772], [5.518, 2.187, 8.772], [-3.959, 10.205, 8.772], [-0.865, 4.846, 8.772], [2.23, 10.205, 8.772], [5.324, 4.846, 8.772], [-1.558, 9.044, 8.772], [1.536, 3.684, 8.772], [4.63, 9.044, 8.772], [7.724, 3.684, 8.772], [-6.188, 10.718, 8.02], [-3.094, 5.359, 8.02], [0.0, 10.718, 8.02], [3.095, 5.359, 8.02], [0.0, 7.145, 7.8], [3.094, 1.786, 7.8], [6.189, 7.145, 7.8], [9.283, 1.786, 7.8], [-2.543, 10.386, 6.868], [0.551, 5.026, 6.868], [3.645, 10.386, 6.868], [6.739, 5.026, 6.868], [-2.11, 7.728, 6.869], [0.984, 2.369, 6.869], [4.078, 7.728, 6.869], [7.172, 2.369, 6.869], [-4.628, 8.682, 6.868], [-1.534, 3.323, 6.868], [1.56, 8.682, 6.868], [4.654, 3.323, 6.868], [-0.607, 9.322, 6.369], [2.487, 3.963, 6.369], [5.581, 9.322, 6.369], [8.675, 3.963, 6.369], [2.189, 6.583, 6.369], [5.283, 1.224, 6.369], [8.377, 6.583, 6.369], [11.471, 1.224, 6.369], [-1.581, 5.532, 6.368], [1.513, 0.172, 6.368], [4.607, 5.532, 6.368], [7.701, 0.172, 6.368], [0.001, 7.145, 5.5], [3.095, 1.786, 5.5], [6.189, 7.145, 5.5], [9.283, 1.786, 5.5], [6.677, 8.815, 16.843], [8.544, 10.811, 16.632], [6.007, 13.552, 16.856], [3.289, 16.491, 16.223], [14.042, 9.901, 16.656], [11.266, 12.789, 16.664], [8.894, 15.805, 16.081], [11.682, 8.062, 16.828], [3.916, 11.664, 16.94], [13.685, 14.554, 16.711], [16.983, 6.841, 16.872], [7.155, 6.244, 16.884], [9.137, 8.308, 16.6], [6.101, 11.042, 15.925], [3.69, 14.174, 16.841], [14.592, 7.531, 16.445], [11.056, 10.421, 16.422], [8.352, 13.433, 16.828], [5.609, 15.94, 16.58], [16.671, 9.2, 16.546], [13.687, 12.211, 16.798], [11.382, 15.293, 16.482], [8.172, 7.361, 18.699], [10.317, 9.362, 18.63], [7.474, 12.233, 18.71], [4.761, 15.183, 18.707], [15.453, 8.329, 18.623], [12.477, 11.2, 18.609], [9.822, 14.231, 18.599], [13.162, 6.38, 18.439], [5.316, 10.282, 18.642], [14.837, 13.181, 18.722], [12.077, 16.086, 18.722], [18.002, 7.854, 18.766], [7.867, 9.791, 18.714], [4.967, 12.717, 18.812], [2.295, 15.646, 18.638], [12.967, 8.802, 18.703], [9.938, 11.789, 18.553], [7.272, 14.722, 18.669], [10.613, 6.874, 18.609], [15.031, 10.739, 18.736], [12.308, 13.664, 18.653], [9.387, 16.575, 18.503], [6.696, 8.817, 20.635], [8.946, 10.766, 20.635], [6.133, 13.689, 20.635], [3.32, 16.612, 20.635], [14.009, 9.792, 20.635], [11.196, 12.715, 20.635], [8.383, 15.638, 20.635], [11.758, 7.843, 20.635], [3.883, 11.74, 20.635], [13.446, 14.663, 20.635], [16.822, 6.868, 20.635], [6.977, 6.381, 20.635], [9.227, 8.33, 20.635], [6.414, 11.253, 20.635], [3.601, 14.176, 20.635], [14.29, 7.356, 20.635], [11.477, 10.279, 20.635], [8.664, 13.202, 20.635], [5.852, 16.125, 20.635], [16.54, 9.304, 20.635], [13.728, 12.227, 20.635], [10.915, 15.15, 20.635], [8.102, 7.356, 22.656], [10.352, 9.304, 22.656], [7.539, 12.227, 22.656], [4.727, 15.15, 22.656], [15.415, 8.33, 22.656], [12.602, 11.253, 22.656], [9.79, 14.176, 22.656], [13.165, 6.381, 22.656], [5.289, 10.279, 22.656], [14.853, 13.202, 22.656], [12.04, 16.125, 22.656], [17.947, 7.843, 22.656], [7.821, 9.792, 22.656], [5.008, 12.715, 22.656], [2.195, 15.638, 22.656], [12.884, 8.817, 22.656], [10.071, 11.74, 22.656], [7.258, 14.663, 22.656], [10.633, 6.868, 22.656], [15.134, 10.766, 22.656], [12.321, 13.689, 22.656], [9.508, 16.612, 22.656]]}, "run_times": ["search of a film's placings with PET-MAD (216 atoms): 222 s on 16 vCPUs (AMD EPYC).", "r²SCAN+rVV10 relaxation of a slab (216 atoms): 536 s on 60 vCPUs (Intel Xeon).", "r²SCAN+rVV10 relaxation of a slab, 4 runs (88 to 128 atoms): 85 to 1,329 s each on 16 vCPUs (AMD EPYC, Intel Xeon)."]}